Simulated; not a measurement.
{"formula": "Cs2SnI6", "space_group": "Fm-3m", "property": "the electronic and static permittivities, Born charges and optical vibrations at Γ", "method": {"name": "the dielectric response, starting from the crystal as relaxed in r²SCAN+D3", "program": "our DFT code", "run_in": "r²SCAN+D3", "as_run": ["Our DFT code calculated the response to a field and the vibrations at Γ by perturbation theory in r²SCAN+D3, for the relaxed crystal. The k-mesh may be coarse for the vibrations. It wasn't refined further, since a small error in their forces would change the static permittivity by under 4%."], "by_quantity": ["birefringence: r²SCAN+D3, of the electrons alone, at long wavelengths; in size", "refractive index: r²SCAN+D3, of the electrons alone, at long wavelengths"], "in_general": "Perturbation theory gives the electronic permittivity and, except in most magnets, the Born charges. Where it can't take the ground state's functional, another stands in. Harmonic vibrations give the ions' part. Against measurements, r²SCAN's electronic permittivity was typically 5% off (HSE06's 2%), at worst 31% high or 66% low, and the top frequency 3%. Across 120 crystals, r²SCAN's static permittivity was typically 4% off below 20, and 21% above. Our DFT code gives the electrons' response and force constants. A repeat uses VASP. Our own scripts take slopes where runs give only forces or Berry phases, impose symmetry and sum rules, find the modes, and apply Gonze and Lee's formulas.", "caveats": ["In our tests r²SCAN's ε∞ was 7% above measurement in GaAs, but 29% in Cu₂O, whose band edge has d states."]}, "caution": "Some of these results are doubtful; see the notes after them.", "structure": {"cell": {"a": 11.679}, "sites": [["Cs", "8c", 0.25, 0.25, 0.25], ["Sn", "4a", 0, 0, 0], ["I", "24e", 0.2463, 0, 0]], "relaxed_in": "r²SCAN+D3", "starting_structure": "a measured one from the Crystallography Open Database"}, "values": {"electronic_permittivity": 4.51, "static_permittivity": 7.6, "refractive_index": 2.124, "birefringence": 0, "lowest_optical_vibration_at_Γ_in_cm⁻¹": 13, "highest_vibration_at_Γ_without_the_longitudinal_shift_in_cm⁻¹": 161, "highest_vibration_at_Γ_with_the_longitudinal_shift_in_cm⁻¹": 176}, "notes_on_the_results": {"notes": ["Our DFT code calculated the response to a field and the vibrations at Γ by perturbation theory in r²SCAN+D3, for the relaxed crystal. The k-mesh may be coarse for the vibrations. It wasn't refined further, since a small error in their forces would change the static permittivity by under 4%.", "Electronic permittivity ε∞, with the ions held: 4.51. Well below the gap and above the vibrations, the mean gives a refractive index of 2.124. In r²SCAN+D3, whose gaps are usually too narrow, the least direct gap is only 0.34 eV, so the index and the figures that follow from it may be too large. In our tests r²SCAN's ε∞ was 7% above measurement in GaAs, but 29% in Cu₂O, whose band edge has d states.", "Born charges in e, as means over directions: Cs +1.35, Sn +3.68, I −1.06 (principal values −1.89, −0.65 and −0.65).", "Static permittivity, with the ions free and the cell held: 7.58. Of the 3.07 that the ions add to the mean, 2.11 comes from the vibration at 43 cm⁻¹ (kinetic energy 75% Cs and 19% I) and 0.82 from that at 161 cm⁻¹ (70% Sn and 30% I). The polar vibrations' mean frequency, weighted by what each adds and taken over inverse squares, is 51 cm⁻¹.", "Optical vibrations at Γ, without the longitudinal shift, in cm⁻¹: 13 (×3), 38 (×3), 43* (×3), 52 (×3), 76 (×3), 83* (×3), 93 (×2), 127, 161* (×3). Those marked * are infrared-active. The lowest one's kinetic energy is 100% I, and the highest one's 70% Sn and 30% I. With the field that a long polar wave brings, the highest frequency in any direction is 176 cm⁻¹.", "The lowest frequency is too near zero to tell whether the crystal would distort, since for such a vibration a real one under 20 cm⁻¹ can't be told from an imaginary one."], "on_the_method": {"caveats": ["In r²SCAN+D3, whose gaps are usually too narrow, the least direct gap is only 0.34 eV, so the index and the figures that follow from it may be too large.", "The lowest frequency is too near zero to tell whether the crystal would distort, since for such a vibration a real one under 20 cm⁻¹ can't be told from an imaginary one."]}}, "run_times": {"this_calculation": ["Our DFT code, r²SCAN+D3 DFPT Γ-point phonons, permittivity and Born charges with their ground state (9 atoms, 5×5×5 k-mesh, 5×5×5 k-mesh for the density and further k-points of its own for the field's response): 72 s on 16 vCPUs (AMD EPYC)."]}}